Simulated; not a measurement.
{"formula": "Sn3O4", "space_group": "P4_2/mbc", "property": "electric field gradients and quadrupole couplings", "method": {"name": "r²SCAN", "program": "dft", "known_error": "In our tests on 74 crystals, 83 quadrupole couplings of various elements lay typically 10% from the measured ones, and within 25% four times in five, though small ones can be far off."}, "notes": ["The gradients are for atoms at rest. Vzz is the tensor's principal value of largest size. A coupling is the size of eQVzz/h, for the isotope's tabulated quadrupole moment Q (Stone, IAEA, INDC(NDS)-0833, 2021). A site's number counts its element's sites in the structure's order.", "Spin–orbit coupling is left out, which can move the gradients at and beside Sn. In our tests it moved some heavy elements' by next to nothing, and Bi's in Bi₂Se₃ by over half.", "The remaining notes are on the crystal's structure and ground state.", "The gap in r²SCAN is typically 20 to 30% too narrow, by our tests."], "values": {"sites": {"Sn1": {"Vzz_1e21_V_per_m2": 4.88, "asymmetry": 0.07}, "Sn2": {"Vzz_1e21_V_per_m2": -21.5, "asymmetry": 0.32}, "O1": {"Vzz_1e21_V_per_m2": -8.13, "asymmetry": 0.14, "Vzz_axis": "at 90° to its shortest bond (to Sn)", "isotope": "17O", "quadrupole_coupling_size_MHz": 5.04, "highest_NQR_line_MHz": 1.5}, "O2": {"Vzz_1e21_V_per_m2": -6.3, "asymmetry": 0.13, "Vzz_axis": "at right angles to c", "isotope": "17O", "quadrupole_coupling_size_MHz": 3.9, "highest_NQR_line_MHz": 1.17}}}, "structure": {"cell": {"a": 8.679, "c": 6.221}, "sites": [["Sn", "4d", 0, 0.5, 0.25], ["Sn", "8h", 0.1482, 0.1657, 0], ["O", "8g", 0.3314, 0.8314, 0.25], ["O", "8h", 0.1002, 0.6245, 0]], "relaxed_in": "r²SCAN", "starting_structure": "a guess, made by putting other elements into another crystal's structure, and relaxing or resizing it with learned potentials"}, "ground_state": {"method": "r²SCAN", "program": "dft", "energy_above_hull_meV_per_atom": 38, "magnetic_order": "none"}, "notes_on_the_results": {"notes": ["By Löwdin's projections, O1's p orbital along the axis of Vzz holds 1.85 electrons, and the two across it 1.60 each on average; O2's p orbital along the axis of Vzz holds 1.79 electrons, and the two across it 1.63 each on average. These counts move charge from anions to cations, so they compare only between sites with like neighbours, and to about 0.03 electron. In our tests such counts followed large changes of a gradient, but not always those of about 10%.", "The remaining notes are on the crystal's structure and ground state.", "The crystal's relaxation began in space group Pbam with 28 atoms in the primitive cell, and ended within 0.03 Å of the higher symmetry of space group P4_2/mbc."]}, "run_times": {"this_property": ["r²SCAN single point with electric field gradients (28 atoms, 72 k-points): 9 s on 16 vCPUs (AMD EPYC).", "r²SCAN single point (28 atoms, 72 k-points): 13 s on 16 vCPUs (AMD EPYC).", "Together these used 5.9 vCPU-minutes."]}}